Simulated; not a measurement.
{"formula": "GeAsS", "space_group": "Pnna", "property": "point defect", "of": {"defect": "S vacancy"}, "method": {"name": "DD-RSH-CAM supercell at one k-point, with the atoms held where r²SCAN+rVV10 left them after a search in PBEsol, and corrected for its size", "program": "VASP 6.6.1, with our DFT code for the band gap and the permittivities, and pydefect 0.10.1 for the correction", "known_error": "Seven anion vacancies' levels were 0.2 eV from measured ones on average."}, "notes": ["Charges from +2 to −2 were calculated, in a supercell of 48 atoms whose images lie 10.0 Å apart. There, at one mean-value k-point, away from Γ, VASP relaxed 15 defect structures with PBEsol, and then, with r²SCAN+rVV10, the best at each charge that the defect held. A relaxation stops, often at its first step in the second functional, once it is predicted to gain under 4 meV more in the first or 8 meV in the second, and that gain is counted. One that runs out of steps may have up to 50 meV left. The size correction (after Kumagai and Oba) uses a static permittivity of 6.8 to 12.2 by axis.", "The remaining notes are on the crystal's structure and ground state.", "The gap in r²SCAN+rVV10 is typically 20 to 30% too narrow, by our tests."], "caution": "Some of these results are doubtful; see the notes after them.", "structure": {"cell": {"a": 4.981, "b": 10.004, "c": 11.635}, "sites": [["Ge", "4c", 0.25, 0, 0.2373], ["Ge", "4d", 0.6909, 0.25, 0.25], ["As", "8e", 0.0814, 0.5897, 0.8751], ["S", "8e", 0.0743, 0.651, 0.3811]], "relaxed_in": "r²SCAN+rVV10", "starting_structure": "a guess, made by putting other elements into another crystal's structure, and relaxing or resizing it with learned potentials"}, "values": {"host_band_gap_eV": 2.83, "stable_charges": [2, 0, -1, -2], "further_charges_may_be_stable": true, "transition_levels": [{"charges": "+2/0", "above_valence_band_eV": 0.36, "below_conduction_band_eV": 2.47}, {"charges": "0/-1", "above_valence_band_eV": 2.07, "below_conduction_band_eV": 0.75}, {"charges": "-1/-2", "above_valence_band_eV": 2.56, "below_conduction_band_eV": 0.27}]}, "ground_state": {"method": "r²SCAN+rVV10", "program": "our DFT code", "energy_above_hull_meV_per_atom": 0, "magnetic_order": "none"}, "notes_on_the_results": {"notes": ["VASP then ran DD-RSH-CAM on five of the defect's structures and on the perfect cell, with the atoms held. Those are the states that were stable in r²SCAN or might become so, and the hybrid hasn't tested any other charge. The valence-band top is the perfect cell's highest level, moved by r²SCAN's step from its k-point to the true top, and the gap of 2.8 eV is DD-RSH-CAM's by our DFT code. DD-RSH-CAM's share of exact exchange falls from 100% at short range to 13% at long range, which is the inverse of the crystal's electronic permittivity, and is half way between at 0.4 Å.", "As the Fermi level rises through the gap, the defect's charge goes from +2 to 0, then −1, then −2. (+2/0) lies 0.36 eV above the valence-band top and 2.47 eV below the conduction-band bottom. It takes more than one electron at once, but there the charge +1 lies 0.09 eV higher, so near that a negative U isn't shown. (0/−1) lies 2.07 eV above the valence-band top and 0.75 eV below the conduction-band bottom. (−1/−2) lies 2.56 eV above the valence-band top and 0.27 eV below the conduction-band bottom.", "Counting from the valence-band top, the study from r²SCAN+rVV10's energies, in HSE06's gap of 2.6 eV, has (+2/0) at 0.15 eV; (0/−1) at 1.81 eV; (−1/−2) at 2.27 eV. That puts (+2/0) 2.44 eV, (0/−1) 0.78 eV and (−1/−2) 0.32 eV below HSE06's conduction-band bottom.", "At a charge of 0, its 2 nearest Ge (at first 2.24 Å away) move about 0.25 Å inwards. At a charge of −1, with one unpaired electron and 59% of the atoms' spin on two Ge and one As, its 2 nearest Ge (at first 2.24 Å away) move by 0.2 to 0.5 Å inwards. At a charge of −2, its 2 nearest Ge (at first 2.24 Å away) move by 0.1 to 0.9 Å inwards. At a charge of +2, its 2 nearest Ge (at first 2.24 Å away) move by 0.2 to 0.8 Å outwards.", "At a charge of +2 at least one starting structure didn't settle, or rearranged the whole cell, and is left out. That near the conduction-band bottom, and at so high a charge, (−1/−2) may not lie in the gap at all, given the error of the correction for the cell's size."]}, "run_times": {"this_property": ["Our DFT code, r²SCAN DFPT permittivity and Born charges with their ground state (24 atoms, 36 k-points, further k-points of its own for the field's response): 81 s on 16 vCPUs (AMD EPYC).", "Our DFT code, RPA@r²SCAN dielectric matrix at one q-point with its ground state (24 atoms, 2 k-points, 2,419 empty bands, 100 eV screening cutoff): 2.1 min on 16 vCPUs (AMD EPYC).", "Our DFT code, DD-RSH-CAM single point (24 atoms, 20 k-points): 3.3 min on 32 vCPUs (AMD EPYC).", "Our DFT code, DD-RSH-CAM's screened stand-in single point with band energies (24 atoms, 20 k-points, bands at 5 k-points): 4.4 min on 32 vCPUs (AMD EPYC).", "Our DFT code, r²SCAN single point (24 atoms, 16 k-points): 14 s on 4 vCPUs (AMD EPYC).", "Our DFT code, r²SCAN single point (24 atoms, 72 k-points): 11 s on 16 vCPUs (AMD EPYC).", "Our DFT code, r²SCAN single point with band energies, 3 runs (24 atoms, 16 k-points): from 9 s (bands at 20 k-points) to 19 s (bands at 53 k-points) on 16 vCPUs (AMD EPYC), summing to 42 s.", "Our DFT code, r²SCAN single point with band energies, 2 runs (24 atoms): 21 s (16 k-points, bands at 10 k-points) and 26 s (32 k-points, bands at 4 k-points) on 4 vCPUs (AMD EPYC).", "Our DFT code, HSE06 single point with band energies (24 atoms, 20 k-points, bands at 5 k-points): 3.6 min on 32 vCPUs (AMD EPYC).", "Our DFT code, r²SCAN DFPT Γ-point phonons, permittivity and Born charges with their ground state (24 atoms, 36 k-points, further k-points of its own for the field's response): 3.0 min on 16 vCPUs (AMD EPYC).", "pydefect, finite-size charge corrections, 20 runs: 2 to 3 s each on 4 vCPUs (AMD EPYC), summing to 45 s.", "Its runs, timed or not, include those on the perfect crystal, and the semilocal search for the defect's structures."]}}